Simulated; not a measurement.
{"series": "Ions by the loss of X from WO2X, in the gas", "what_changes": "the ligand X", "about": "These values are gathered from the members' own records, and the series may have further members that aren't given here. A pair of members is compared in the methods that have both. The methods disagree on it if two put it in opposite orders, each by more than any stated margin, and it's otherwise too close to tell if one is within that margin. Signs are counted likewise. A percentage is null where the mean size is within the margin. Agreement between methods doesn't show that they're right.", "quantities": [{"quantity": "the threshold at 0 K of dissociative attachment, with the electron on what is lost, in eV", "methods_and_checks": ["A threshold is the least energy that an electron has to bring for the parts at rest, with no barrier or resonance calculated, and a negative one means that the step gives out energy. Single points in PySCF, in a triple-zeta basis with diffuse functions (quadruple zeta for CCSD(T)), on ωB97X-D3(BJ) structures, with a shared spin–orbit shift and, unless the value is vertical, zero-point energy. A member may never have been made. Each ion has the lowest form that any start reached. Other isomers weren't searched for, and may lie lower. Thresholds of attachment aren't checked against measurements."], "members": [{"member": "e⁻ + WO2H → WO2 + H⁻ (X = H)", "note": "In ωB97M-V, WO2 is a mixture of spins (⟨S²⟩ is 0.44, against 0.00 for a pure singlet), and no energy is corrected for that.", "ωB97M-V": 2.56, "PBE0-D3(BJ)": 2.69, "r²SCAN-D4": 2.66, "B2GP-PLYP-D3(BJ)": 2.77, "CCSD(T)": 2.52}, {"member": "e⁻ + WO2Me → WO2 + CH3⁻ (X = Me)", "note": "In ωB97M-V, WO2 is a mixture of spins (⟨S²⟩ is 0.44, against 0.00 for a pure singlet), and no energy is corrected for that.", "ωB97M-V": 3.37, "PBE0-D3(BJ)": 3.51, "r²SCAN-D4": 3.47, "B2GP-PLYP-D3(BJ)": 3.44, "CCSD(T)": 3.22}, {"member": "e⁻ + WO2F → WO2 + F⁻ (X = F)", "note": "In ωB97M-V, WO2 is a mixture of spins (⟨S²⟩ is 0.44, against 0.00 for a pure singlet), and no energy is corrected for that.", "ωB97M-V": 2.91, "PBE0-D3(BJ)": 2.97, "r²SCAN-D4": 3.07, "B2GP-PLYP-D3(BJ)": 2.88, "CCSD(T)": 2.81}, {"member": "e⁻ + WO2Cl → WO2 + Cl⁻ (X = Cl)", "note": "In ωB97M-V, WO2 is a mixture of spins (⟨S²⟩ is 0.44, against 0.00 for a pure singlet), and no energy is corrected for that.", "ωB97M-V": 1.26, "PBE0-D3(BJ)": 1.37, "r²SCAN-D4": 1.4, "B2GP-PLYP-D3(BJ)": 1.38, "CCSD(T)": 1.23}, {"member": "e⁻ + WO2Br → WO2 + Br⁻ (X = Br)", "note": "In ωB97M-V, WO2 is a mixture of spins (⟨S²⟩ is 0.44, against 0.00 for a pure singlet), and no energy is corrected for that.", "ωB97M-V": 0.89, "PBE0-D3(BJ)": 1.0, "r²SCAN-D4": 1.03, "B2GP-PLYP-D3(BJ)": 1.07, "CCSD(T)": 0.86}, {"member": "e⁻ + WO2I → WO2 + I⁻ (X = I)", "note": "In ωB97M-V, WO2 is a mixture of spins (⟨S²⟩ is 0.44, against 0.00 for a pure singlet), and no energy is corrected for that.", "ωB97M-V": 0.41, "PBE0-D3(BJ)": 0.56, "r²SCAN-D4": 0.56, "B2GP-PLYP-D3(BJ)": 0.71, "CCSD(T)": 0.42}, {"member": "e⁻ + WO2(NH2) → WO2 + NH2⁻ (X = NH2, amido)", "note": "In ωB97M-V, WO2 is a mixture of spins (⟨S²⟩ is 0.44, against 0.00 for a pure singlet), and no energy is corrected for that.", "ωB97M-V": 4.0, "PBE0-D3(BJ)": 4.11, "r²SCAN-D4": 4.08, "B2GP-PLYP-D3(BJ)": 4.01, "CCSD(T)": 3.82}, {"member": "e⁻ + WO2(NMe2) → WO2 + NMe2⁻ (X = NMe2, dimethylamido)", "note": "In ωB97M-V, WO2 is a mixture of spins (⟨S²⟩ is 0.44, against 0.00 for a pure singlet), and no energy is corrected for that.", "ωB97M-V": 3.84, "PBE0-D3(BJ)": 3.9, "r²SCAN-D4": 3.85, "B2GP-PLYP-D3(BJ)": 3.98, "CCSD(T)": 3.78}, {"member": "e⁻ + WO2(OH) → WO2 + OH⁻ (X = OH, hydroxo)", "note": "In ωB97M-V, WO2 is a mixture of spins (⟨S²⟩ is 0.44, against 0.00 for a pure singlet), and no energy is corrected for that.", "ωB97M-V": 3.62, "PBE0-D3(BJ)": 3.7, "r²SCAN-D4": 3.73, "B2GP-PLYP-D3(BJ)": 3.59, "CCSD(T)": 3.44}, {"member": "e⁻ + WO2(OMe) → WO2 + OCH3⁻ (X = OMe, methoxo)", "note": "In ωB97M-V, WO2 is a mixture of spins (⟨S²⟩ is 0.44, against 0.00 for a pure singlet), and no energy is corrected for that.", "ωB97M-V": 3.39, "PBE0-D3(BJ)": 3.43, "r²SCAN-D4": 3.44, "B2GP-PLYP-D3(BJ)": 3.48, "CCSD(T)": 3.3}], "agreement": {"margin": 0.05, "all methods": {"on_each_member's_sign": {"agree": 10, "disagree": 0}, "on_each_pair's_order": {"agree": 43, "disagree": 1, "too_close_to_tell": 1}}, "PBE0-D3(BJ) against ωB97M-V": {"on_each_member's_sign": {"agree": 10, "disagree": 0}, "on_each_pair's_order": {"agree": 44, "disagree": 0, "too_close_to_tell": 1}, "mean_difference": 0.099, "mean_absolute_difference_as_percent_of_the_mean_size": 3.8, "mean_absolute_difference_in_changes_between_members_as_percent_of_their_mean_size": 2.9}, "r²SCAN-D4 against ωB97M-V": {"on_each_member's_sign": {"agree": 10, "disagree": 0}, "on_each_pair's_order": {"agree": 44, "disagree": 0, "too_close_to_tell": 1}, "mean_difference": 0.104, "mean_absolute_difference_as_percent_of_the_mean_size": 4.0, "mean_absolute_difference_in_changes_between_members_as_percent_of_their_mean_size": 3.7}, "B2GP-PLYP-D3(BJ) against ωB97M-V": {"on_each_member's_sign": {"agree": 10, "disagree": 0}, "on_each_pair's_order": {"agree": 43, "disagree": 0, "too_close_to_tell": 2}, "mean_difference": 0.106, "mean_absolute_difference_as_percent_of_the_mean_size": 4.5, "mean_absolute_difference_in_changes_between_members_as_percent_of_their_mean_size": 8.5}, "CCSD(T) against ωB97M-V": {"on_each_member's_sign": {"agree": 10, "disagree": 0}, "on_each_pair's_order": {"agree": 43, "disagree": 0, "too_close_to_tell": 2}, "mean_difference": -0.085, "mean_absolute_difference_as_percent_of_the_mean_size": 3.3, "mean_absolute_difference_in_changes_between_members_as_percent_of_their_mean_size": 5.3}}}, {"quantity": "the threshold at 0 K of dissociative ionisation, in eV", "methods_and_checks": ["A threshold is the least energy that an electron has to bring for the parts at rest, with no barrier or resonance calculated, and a negative one means that the step gives out energy. Single points in PySCF, in a triple-zeta basis with diffuse functions (quadruple zeta for CCSD(T)), on ωB97X-D3(BJ) structures, with a shared spin–orbit shift and, unless the value is vertical, zero-point energy. A member may never have been made. Each ion has the lowest form that any start reached. Other isomers weren't searched for, and may lie lower. The check that follows covers only the members that are marked as within it. On 16 measured thresholds of dissociative ionisation (of halomethanes, three hydrides and three carbonyls), ωB97M-V is off by a mean of 0.25 eV (2.1%), which passes the limit of 3% that was set beforehand, as do its trends."], "members": [{"member": "e⁻ + WO2H → WO2⁺ + H + 2 e⁻ (X = H)", "ωB97M-V": 12.15, "PBE0-D3(BJ)": 11.99, "r²SCAN-D4": 12.03, "B2GP-PLYP-D3(BJ)": 11.87, "CCSD(T)": 11.92}, {"member": "e⁻ + WO2Me → WO2⁺ + CH3 + 2 e⁻ (X = Me)", "ωB97M-V": 12.25, "PBE0-D3(BJ)": 12.15, "r²SCAN-D4": 12.03, "B2GP-PLYP-D3(BJ)": 11.98, "CCSD(T)": 11.95}, {"member": "e⁻ + WO2F → WO2⁺ + F + 2 e⁻ (X = F)", "ωB97M-V": 15.07, "PBE0-D3(BJ)": 14.91, "r²SCAN-D4": 15.06, "B2GP-PLYP-D3(BJ)": 14.82, "CCSD(T)": 14.83}, {"member": "e⁻ + WO2Cl → WO2⁺ + Cl + 2 e⁻ (X = Cl)", "ωB97M-V": 13.68, "PBE0-D3(BJ)": 13.61, "r²SCAN-D4": 13.67, "B2GP-PLYP-D3(BJ)": 13.48, "CCSD(T)": 13.44}, {"member": "e⁻ + WO2Br → WO2⁺ + Br + 2 e⁻ (X = Br)", "ωB97M-V": 12.95, "PBE0-D3(BJ)": 12.98, "r²SCAN-D4": 13.05, "B2GP-PLYP-D3(BJ)": 12.89, "CCSD(T)": 12.8}, {"member": "e⁻ + WO2I → WO2⁺ + I + 2 e⁻ (X = I)", "ωB97M-V": 12.17, "PBE0-D3(BJ)": 12.24, "r²SCAN-D4": 12.26, "B2GP-PLYP-D3(BJ)": 12.21, "CCSD(T)": 12.04}, {"member": "e⁻ + WO2(NH2) → WO2⁺ + NH2 + 2 e⁻ (X = NH2, amido)", "ωB97M-V": 13.5, "PBE0-D3(BJ)": 13.37, "r²SCAN-D4": 13.31, "B2GP-PLYP-D3(BJ)": 13.24, "CCSD(T)": 13.23}, {"member": "e⁻ + WO2(NMe2) → WO2⁺ + NMe2 + 2 e⁻ (X = NMe2, dimethylamido)", "ωB97M-V": 13.13, "PBE0-D3(BJ)": 13.02, "r²SCAN-D4": 12.95, "B2GP-PLYP-D3(BJ)": 13.03, "CCSD(T)": 12.98}, {"member": "e⁻ + WO2(OH) → WO2⁺ + OH + 2 e⁻ (X = OH, hydroxo)", "ωB97M-V": 14.15, "PBE0-D3(BJ)": 13.99, "r²SCAN-D4": 14.04, "B2GP-PLYP-D3(BJ)": 13.91, "CCSD(T)": 13.91}, {"member": "e⁻ + WO2(OMe) → WO2⁺ + OCH3 + 2 e⁻ (X = OMe, methoxo)", "ωB97M-V": 13.68, "PBE0-D3(BJ)": 13.52, "r²SCAN-D4": 13.53, "B2GP-PLYP-D3(BJ)": 13.56, "CCSD(T)": 13.53}], "agreement": {"margin": 0.05, "all methods": {"on_each_member's_sign": {"agree": 10, "disagree": 0}, "on_each_pair's_order": {"agree": 40, "disagree": 3, "too_close_to_tell": 2}}, "PBE0-D3(BJ) against ωB97M-V": {"on_each_member's_sign": {"agree": 10, "disagree": 0}, "on_each_pair's_order": {"agree": 41, "disagree": 1, "too_close_to_tell": 3}, "mean_difference": -0.095, "mean_absolute_difference_as_percent_of_the_mean_size": 0.9, "mean_absolute_difference_in_changes_between_members_as_percent_of_their_mean_size": 8.1}, "r²SCAN-D4 against ωB97M-V": {"on_each_member's_sign": {"agree": 10, "disagree": 0}, "on_each_pair's_order": {"agree": 40, "disagree": 2, "too_close_to_tell": 3}, "mean_difference": -0.08, "mean_absolute_difference_as_percent_of_the_mean_size": 0.9, "mean_absolute_difference_in_changes_between_members_as_percent_of_their_mean_size": 12.3}, "B2GP-PLYP-D3(BJ) against ωB97M-V": {"on_each_member's_sign": {"agree": 10, "disagree": 0}, "on_each_pair's_order": {"agree": 42, "disagree": 1, "too_close_to_tell": 2}, "mean_difference": -0.174, "mean_absolute_difference_as_percent_of_the_mean_size": 1.4, "mean_absolute_difference_in_changes_between_members_as_percent_of_their_mean_size": 11.2}, "CCSD(T) against ωB97M-V": {"on_each_member's_sign": {"agree": 10, "disagree": 0}, "on_each_pair's_order": {"agree": 41, "disagree": 1, "too_close_to_tell": 3}, "mean_difference": -0.21, "mean_absolute_difference_as_percent_of_the_mean_size": 1.6, "mean_absolute_difference_in_changes_between_members_as_percent_of_their_mean_size": 6.2}}}, {"quantity": "the threshold at 0 K of dissociative attachment, with the electron on what remains, in eV", "methods_and_checks": ["A threshold is the least energy that an electron has to bring for the parts at rest, with no barrier or resonance calculated, and a negative one means that the step gives out energy. Single points in PySCF, in a triple-zeta basis with diffuse functions (quadruple zeta for CCSD(T)), on ωB97X-D3(BJ) structures, with a shared spin–orbit shift and, unless the value is vertical, zero-point energy. A member may never have been made. Each ion has the lowest form that any start reached. Other isomers weren't searched for, and may lie lower. Thresholds of attachment aren't checked against measurements."], "members": [{"member": "e⁻ + WO2H → WO2⁻ + H (X = H)", "note": "In the reference determinant of CCSD(T), WO2⁻ is a mixture of spins (⟨S²⟩ is 1.09, against 0.75 for a pure doublet), which makes CCSD(T) and B2GP-PLYP-D3(BJ) less sure.", "ωB97M-V": 1.14, "PBE0-D3(BJ)": 1.18, "r²SCAN-D4": 1.24, "B2GP-PLYP-D3(BJ)": 1.32, "CCSD(T)": 1.17}, {"member": "e⁻ + WO2Me → WO2⁻ + CH3 (X = Me)", "note": "In the reference determinant of CCSD(T), WO2⁻ is a mixture of spins (⟨S²⟩ is 1.09, against 0.75 for a pure doublet), which makes CCSD(T) and B2GP-PLYP-D3(BJ) less sure.", "ωB97M-V": 1.24, "PBE0-D3(BJ)": 1.34, "r²SCAN-D4": 1.24, "B2GP-PLYP-D3(BJ)": 1.44, "CCSD(T)": 1.2}, {"member": "e⁻ + WO2F → WO2⁻ + F (X = F)", "note": "In the reference determinant of CCSD(T), WO2⁻ is a mixture of spins (⟨S²⟩ is 1.09, against 0.75 for a pure doublet), which makes CCSD(T) and B2GP-PLYP-D3(BJ) less sure.", "ωB97M-V": 4.07, "PBE0-D3(BJ)": 4.1, "r²SCAN-D4": 4.26, "B2GP-PLYP-D3(BJ)": 4.27, "CCSD(T)": 4.08}, {"member": "e⁻ + WO2Cl → WO2⁻ + Cl (X = Cl)", "note": "In the reference determinant of CCSD(T), WO2⁻ is a mixture of spins (⟨S²⟩ is 1.09, against 0.75 for a pure doublet), which makes CCSD(T) and B2GP-PLYP-D3(BJ) less sure.", "ωB97M-V": 2.67, "PBE0-D3(BJ)": 2.8, "r²SCAN-D4": 2.88, "B2GP-PLYP-D3(BJ)": 2.93, "CCSD(T)": 2.69}, {"member": "e⁻ + WO2Br → WO2⁻ + Br (X = Br)", "note": "The spin–orbit shift, which is only rough for a transition metal's ions, is 0.36 eV for this value. In the reference determinant of CCSD(T), WO2⁻ is a mixture of spins (⟨S²⟩ is 1.09, against 0.75 for a pure doublet), which makes CCSD(T) and B2GP-PLYP-D3(BJ) less sure.", "ωB97M-V": 1.94, "PBE0-D3(BJ)": 2.17, "r²SCAN-D4": 2.26, "B2GP-PLYP-D3(BJ)": 2.34, "CCSD(T)": 2.05}, {"member": "e⁻ + WO2I → WO2⁻ + I (X = I)", "note": "The spin–orbit shift, which is only rough for a transition metal's ions, is 0.48 eV for this value. In the reference determinant of CCSD(T), WO2⁻ is a mixture of spins (⟨S²⟩ is 1.09, against 0.75 for a pure doublet), which makes CCSD(T) and B2GP-PLYP-D3(BJ) less sure.", "ωB97M-V": 1.16, "PBE0-D3(BJ)": 1.44, "r²SCAN-D4": 1.47, "B2GP-PLYP-D3(BJ)": 1.66, "CCSD(T)": 1.29}, {"member": "e⁻ + WO2(NH2) → WO2⁻ + NH2 (X = NH2, amido)", "note": "In the reference determinant of CCSD(T), WO2⁻ is a mixture of spins (⟨S²⟩ is 1.09, against 0.75 for a pure doublet), which makes CCSD(T) and B2GP-PLYP-D3(BJ) less sure.", "ωB97M-V": 2.49, "PBE0-D3(BJ)": 2.56, "r²SCAN-D4": 2.52, "B2GP-PLYP-D3(BJ)": 2.7, "CCSD(T)": 2.48}, {"member": "e⁻ + WO2(NMe2) → WO2⁻ + NMe2 (X = NMe2, dimethylamido)", "note": "In the reference determinant of CCSD(T), WO2⁻ is a mixture of spins (⟨S²⟩ is 1.09, against 0.75 for a pure doublet), which makes CCSD(T) and B2GP-PLYP-D3(BJ) less sure.", "ωB97M-V": 2.13, "PBE0-D3(BJ)": 2.21, "r²SCAN-D4": 2.16, "B2GP-PLYP-D3(BJ)": 2.48, "CCSD(T)": 2.23}, {"member": "e⁻ + WO2(OH) → WO2⁻ + OH (X = OH, hydroxo)", "note": "In the reference determinant of CCSD(T), WO2⁻ is a mixture of spins (⟨S²⟩ is 1.09, against 0.75 for a pure doublet), which makes CCSD(T) and B2GP-PLYP-D3(BJ) less sure.", "ωB97M-V": 3.14, "PBE0-D3(BJ)": 3.18, "r²SCAN-D4": 3.25, "B2GP-PLYP-D3(BJ)": 3.37, "CCSD(T)": 3.16}, {"member": "e⁻ + WO2(OMe) → WO2⁻ + OCH3 (X = OMe, methoxo)", "note": "In the reference determinant of CCSD(T), WO2⁻ is a mixture of spins (⟨S²⟩ is 1.09, against 0.75 for a pure doublet), which makes CCSD(T) and B2GP-PLYP-D3(BJ) less sure.", "ωB97M-V": 2.67, "PBE0-D3(BJ)": 2.71, "r²SCAN-D4": 2.73, "B2GP-PLYP-D3(BJ)": 3.02, "CCSD(T)": 2.78}], "agreement": {"margin": 0.05, "all methods": {"on_each_member's_sign": {"agree": 10, "disagree": 0}, "on_each_pair's_order": {"agree": 40, "disagree": 3, "too_close_to_tell": 2}}, "PBE0-D3(BJ) against ωB97M-V": {"on_each_member's_sign": {"agree": 10, "disagree": 0}, "on_each_pair's_order": {"agree": 41, "disagree": 1, "too_close_to_tell": 3}, "mean_difference": 0.104, "mean_absolute_difference_as_percent_of_the_mean_size": 4.6, "mean_absolute_difference_in_changes_between_members_as_percent_of_their_mean_size": 8.5}, "r²SCAN-D4 against ωB97M-V": {"on_each_member's_sign": {"agree": 10, "disagree": 0}, "on_each_pair's_order": {"agree": 40, "disagree": 2, "too_close_to_tell": 3}, "mean_difference": 0.136, "mean_absolute_difference_as_percent_of_the_mean_size": 6.0, "mean_absolute_difference_in_changes_between_members_as_percent_of_their_mean_size": 12.3}, "B2GP-PLYP-D3(BJ) against ωB97M-V": {"on_each_member's_sign": {"agree": 10, "disagree": 0}, "on_each_pair's_order": {"agree": 42, "disagree": 1, "too_close_to_tell": 2}, "mean_difference": 0.288, "mean_absolute_difference_as_percent_of_the_mean_size": 12.7, "mean_absolute_difference_in_changes_between_members_as_percent_of_their_mean_size": 11.0}, "CCSD(T) against ωB97M-V": {"on_each_member's_sign": {"agree": 10, "disagree": 0}, "on_each_pair's_order": {"agree": 41, "disagree": 1, "too_close_to_tell": 3}, "mean_difference": 0.048, "mean_absolute_difference_as_percent_of_the_mean_size": 2.6, "mean_absolute_difference_in_changes_between_members_as_percent_of_their_mean_size": 6.2}}}]}